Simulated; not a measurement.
{"formula": "Dy3Ag4Sn4", "space_group": "Immm", "property": "orbital make-up of the electronic states", "method": {"name": "r²SCAN, with Löwdin's projections of the states", "program": "our DFT code", "known_error": "In our tests on 61 crystals, our DFT code and VASP agreed within 0.05 eV on a centre and 1 point on a share nine times in ten, but another choice of orbitals often changes a share by 10 to 60% of itself, and typically moves a centre by 0.1 eV, or by 0.3 for an early metal's d and 0.7 for a metal's p."}, "notes": ["Our DFT code projects the states on free atoms' orbitals, made orthogonal by Löwdin's method, and our own script averages over energy, so counts and shares are approximate.", "A shell's centre is the mean energy of the middle 80% of its filled states, over all its element's atoms, and its marks are the means around their 10% and 90% points. Its count includes its share of the bonds, so a formally empty shell has one too.", "Energies are from the Fermi level, and states are counted down to −12 eV, or −17 for Dy 5d, Sn 5s and Sn 5p. A shell may have gaps between its marks, so its centre is a mean and needn't be a level. Weight in a distant band can pull a mark far out, and the centre too.", "Densities of states are of both spins, and are converged to about 5%, except beside narrow peaks and in dips. Those at the Fermi level are averaged over about 0.1 eV, so beside a steep edge they take in its tail.", "The rest of the states lies in shells that aren't named, such as most elements' outer s, or in no orbital, as between the atoms. Most metals' empty p shells aren't projected on, so their neighbours' counts and shares take in part of that weight.", "The d shell of Dy is wide enough to take in part of the neighbours' states, so its weight in the filled states and at the Fermi level can be too high.", "These states are calculated without spin–orbit coupling, which would split Sn 5p.", "The remaining notes are on the crystal's structure and ground state.", "Dy is calculated as trivalent, with its 4f electrons held in the core, so their moment and levels are left out. Its PAW file is pslibrary's, regenerated with an added f projector that was set by agreement with VASP.", "r²SCAN puts grey tin, the reference for Sn, about 0.1 eV per atom too far below white tin, the metal (against the real difference in Mehl et al., arXiv:2010.07168). So a metal's formation energy can be about 0.1 eV too high for each Sn atom, as our fit to measured intermetallics also finds, with a wide scatter. That changes its energy above the hull only where elemental Sn is a competing phase.", "The ground state's values with spin–orbit coupling are our DFT code's without it, plus the changes that VASP finds in r²SCAN, since our DFT code can't add it with our PAW files that hold 4f electrons in the core."], "values": {"filled_shells": {"Dy 5d": {"electrons_per_atom": 2.2, "centre_eV": -2.26, "lower_mark_eV": -6.9, "upper_mark_eV": -0.4}, "Ag 4d": {"electrons_per_atom": 9.8, "centre_eV": -5.39, "lower_mark_eV": -6.1, "upper_mark_eV": -4.3}, "Sn 5s": {"electrons_per_atom": 1.4, "centre_eV": -7.9, "lower_mark_eV": -9.3, "upper_mark_eV": -3.3}, "Sn 5p": {"electrons_per_atom": 3.2, "centre_eV": -2.72, "lower_mark_eV": -6.0, "upper_mark_eV": -0.8}}, "states_at_the_fermi_level_per_eV_per_atom": 0.21, "mean_states_per_eV_per_atom_in_ranges_from_the_fermi_level": {"−1.5 to 0 eV": 0.5, "−0.3 to 0 eV": 0.25, "0 to 0.3 eV": 0.18, "0 to 1.5 eV": 0.32}, "shares_at_the_fermi_level_percent": {"Dy 5d": 52, "Sn 5p": 31, "Ag 4d": 7, "Sn 5s": 2, "the rest": 7}, "states_at_the_fermi_level_per_eV_per_atom_of_its_element": {"Dy 5d": 0.39, "Ag 4d": 0.04, "Sn 5s": 0.013, "Sn 5p": 0.17}}, "structure": {"cell": {"a": 4.55, "b": 7.326, "c": 15.206}, "sites": [["Dy", "2a", 0, 0, 0], ["Dy", "4j", 0.5, 0, 0.3713], ["Ag", "8l", 0, 0.3019, 0.3284], ["Sn", "4h", 0, 0.1955, 0.5], ["Sn", "4i", 0, 0, 0.2144]], "relaxed_in": "r²SCAN", "starting_structure": "a calculated one from the Materials Project"}, "ground_state": {"method": "r²SCAN", "program": "our DFT code", "energy_above_hull_meV_per_atom": 9, "magnetic_order_without_4f_moments": "none"}, "notes_on_the_results": {"notes": ["Within 1.5 eV of the Fermi level the density of states, per eV and atom and averaged over about 0.1 eV, is highest (0.82) at −1.35 eV. It stays above half of that from −1.88 to −0.68 eV, which reaches beyond those 1.5 eV. Within 1.5 eV of the Fermi level it is lowest (0.18) at +0.15 eV."]}, "run_times": {"this_property": ["Our DFT code, r²SCAN single point with density of states (11 atoms, 8×8×8 k-mesh, 15×15×15 k-mesh for the density of states): 63 s on 16 vCPUs (AMD EPYC)."]}}